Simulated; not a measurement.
{"formula": "Y3Fe2", "space_group": "P4/mbm", "property": "magnetocrystalline anisotropy and orbital moments", "method": {"name": "r²SCAN with spin–orbit coupling, in the projected form, by second variation, summed by tetrahedra, without the spins' canting", "program": "dft", "known_error": "On 20 ferromagnetic metals in our tests, given their measured structures and orders, it had the measured easy direction for 16 and the anisotropy constant within a factor of two for 10, but another order can reverse its sign. r²SCAN has no unique form for spins that can tilt. On 60 random magnets with small cells, in the DFT code but with smearing, older PAW data and coarser k-meshes, the spin–orbit part in its multicollinear form, which we trust less, differed from the projected form's by a median of 21%, and had the other sign for 6."}, "notes": ["The anisotropy field is 2K/M, the magnetic hardness is √(K/μ₀M²), and the bound on the energy product is for a coercivity as large as that field.", "The anisotropy is for 0 K, and includes the dipolar energy. We haven't tested the orbital moments against measurements.", "An element's sites are numbered as they come in the structure.", "The remaining notes are on the crystal's structure and ground state.", "r²SCAN puts the magnetic metals Cr, Fe and Co too low in energy beside many of their compounds, so one that has been made can seem unstable, most of all where that element is among its competing phases.", "r²SCAN can give a metal moments that are too large, or that the real one lacks, and can choose the wrong order."], "values": {"anisotropy_constant_MJ_per_m3": 0.48, "anisotropy_energy_meV_per_magnetic_atom": 0.18, "easy_axis": "c", "direction_is_clear_of_the_k_point_error": true, "anisotropy_field_T": 4.0, "magnetic_hardness_parameter": 2.55, "bound_on_the_energy_product_kJ_per_m3": 18, "spin_magnetisation_T": 0.3, "orbital_moments_μB": {"spins along c": {"Y1": -0.009, "Y2": -0.004, "Fe": 0.057}, "spins along a": {"Y1": -0.007, "Y2": -0.012, "Fe": 0.056}}}, "structure": {"cell": {"a": 7.65, "c": 4.095}, "sites": [["Y", "2a", 0, 0, 0], ["Y", "4h", 0.1735, 0.6735, 0.5], ["Fe", "4g", 0.3918, 0.8918, 0]], "relaxed_in": "r²SCAN", "starting_structure": "a calculated one from the Alexandria database"}, "ground_state": {"method": "r²SCAN", "program": "dft", "energy_above_hull_meV_per_atom": 162, "magnetic_order": "ferromagnetic"}, "notes_on_the_results": {"notes": ["Spin–orbit coupling is added to the collinear state by second variation. In r²SCAN the spin moments within atomic spheres are Y1 −0.24, Y2 −0.34, Fe 2.64 μB. The magnetic atoms are taken to be those of Fe.", "The easy axis is c. Spins at right angles to it, along a, cost 0.179 meV per magnetic atom more, so K = 0.48 MJ/m³, to within about 0.04 from the k-points and how they are summed.", "In meV per magnetic atom, the energy along a less that along c is made of +0.162 from spin–orbit coupling in second variation with smearing, +0.032 from removing the smearing and −0.015 from the dipolar fields between the atoms (without a sample's shape). Half the change in each element's spin–orbit energy is Y +0.134, Fe +0.025. That splits what two elements cause together equally between them, and would add up to the first part if second order were exact.", "Orbital moments are means over a site's atoms, projected on orthogonalised (Löwdin) atomic orbitals, in second variation, and positive where parallel to the atom's spin.", "The dipolar part is summed over the spin density of the run without spin–orbit coupling. It leaves out each atom's field on itself, taking an atom to be all the points that lie nearest to it. With touching spheres as the atoms, it would be −0.017 meV per magnetic atom, in place of −0.015.", "In its projected form, r²SCAN sees the spin density only along the direction that is being tested, so a tilt of the spins away from that direction has no exchange field. Symmetry lets the spins cant when they lie along some of these directions. The projected form leaves out the energy of that canting, which can exceed the whole anisotropy, and reverse its sign.", "The finest k-mesh has 1,800 points. The directions' energies are summed on it by tetrahedra, which have no smearing but converge more slowly with the k-mesh. The density, the spin and orbital moments and the elements' shares have a Gaussian smearing of 0.1 eV. The PAW data and the cutoff, of 561 eV, are the defaults of the DFT code.", "The remaining notes are on the crystal's structure and ground state.", "Another structure of this formula, one built by analogy in space group Pnnm, lies 43 meV per atom below the crystal."]}, "run_times": {"this_property": ["r²SCAN single point (10 atoms, 225 k-points, spin-polarised): 39 s on 4 vCPUs (Intel Xeon).", "NumPy and SciPy, dipolar sum over the spin density: 9 s on 4 vCPUs (Intel Xeon).", "r²SCAN single point with force-theorem magnetic anisotropy, continued from the converged state (10 atoms, 225 k-points, 1,800-point k-mesh for the non-self-consistent bands, spin-polarised): 5.0 min on 4 vCPUs (Intel Xeon).", "Together these used 23 vCPU-minutes."]}}